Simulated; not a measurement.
{"formula": "CuFe2O4", "space_group": "Imma", "property": "the electronic and static permittivities, Born charges and optical vibrations at Γ", "method": {"name": "the dielectric response, starting from the crystal as relaxed in r²SCAN", "program": "our DFT code", "run_in": "r²SCAN, with HSE06's ε∞", "as_run": ["Our DFT code calculated the vibrations at Γ and the Born charges in r²SCAN, from the forces and the Berry phases with atoms moved, for the relaxed crystal, in its magnetic order. Perturbation theory here doesn't take that functional with spin, so the electronic permittivity is HSE06's, on the same structure. In our tests HSE06's electronic permittivity was 5% below the measured one in MnO, and 7 to 25% below PBEsol+U's in four oxides."], "by_quantity": ["birefringence: HSE06, on the structure from r²SCAN, of the electrons alone, at long wavelengths; in size", "electronic permittivity: HSE06, on the structure from r²SCAN", "refractive index: HSE06, on the structure from r²SCAN, of the electrons alone, at long wavelengths"], "in_general": "Perturbation theory gives the electronic permittivity and, except in most magnets, the Born charges. Where it can't take the ground state's functional, another stands in. Harmonic vibrations give the ions' part. Against measurements, r²SCAN's electronic permittivity was typically 5% off (HSE06's 2%), at worst 31% high or 66% low, and the top frequency 3%. Across 120 crystals, r²SCAN's static permittivity was typically 4% off below 20, and 21% above. Our DFT code gives the electrons' response and force constants. A repeat uses VASP. Our own scripts take slopes where runs give only forces or Berry phases, impose symmetry and sum rules, find the modes, and apply Gonze and Lee's formulas.", "caveats": ["CuFe₂O₄ is a mostly inverse spinel, cubic when quenched and tetragonal when cooled slowly, with Cu and Fe mixed on the octahedral sites. This is an ordered model of the wholly inverse one, in Imma."]}, "notes": ["Our DFT code calculated the vibrations at Γ and the Born charges in r²SCAN, from the forces and the Berry phases with atoms moved, for the relaxed crystal, in its magnetic order. Perturbation theory here doesn't take that functional with spin, so the electronic permittivity is HSE06's, on the same structure. In our tests HSE06's electronic permittivity was 5% below the measured one in MnO, and 7 to 25% below PBEsol+U's in four oxides."], "structure": {"cell": {"a": 5.771, "b": 5.744, "c": 8.838}, "sites": [["Cu", "4a", 0, 0, 0], ["Fe", "4c", 0.25, 0.25, 0.25], ["Fe", "4e", 0, 0.25, 0.6109], ["O", "8h", 0, 0.0136, 0.2669], ["O", "8i", 0.2321, 0.25, 0.0141]], "relaxed_in": "r²SCAN", "starting_structure": "a guess, made by putting its elements into the structure of NiFe2O4 from the Materials Project"}, "values": {"electronic_permittivity": "5.46 (in HSE06, on the structure from r²SCAN)", "static_permittivity": 18.3, "refractive_index": "2.337 (in HSE06, on the structure from r²SCAN)", "birefringence": "0.16 (in HSE06, on the structure from r²SCAN)", "lowest_optical_vibration_at_Γ_in_cm⁻¹": "108 (in r²SCAN)", "highest_vibration_at_Γ_without_the_longitudinal_shift_in_cm⁻¹": "669 (in r²SCAN)", "highest_vibration_at_Γ_with_the_longitudinal_shift_in_cm⁻¹": 731}, "notes_on_the_results": {"notes": ["Electronic permittivity ε∞, with the ions held: 5.60 along a, 5.76 along b and 5.02 along c, with a mean of 5.46. Well below the gap and above the vibrations, the mean gives a refractive index of 2.337, and the birefringence is 0.160.", "Born charges in e, as means over directions: Cu +1.94 (principal values +1.30, +1.99 and +2.53), Fe1 +4.31 (principal values +3.71, +3.87 and +5.35), Fe2 +3.36, O1 −2.64 (principal values −3.74, −2.70 and −1.48), O2 −2.16 (principal values −3.06, −1.76 and −1.66).", "Static permittivity, with the ions free and the cell held: 24.2 along a, 12.9 along b and 17.6 along c, with a mean of 18.3. Of the 12.8 that the ions add to the mean, 3.33 comes from the vibration at 281 cm⁻¹ (kinetic energy 64% O, 18% Fe and 18% Cu), 2.71 from that at 261 cm⁻¹ (62% O and 28% Fe) and 1.10 from that at 314 cm⁻¹ (56% Fe, 32% O and 13% Cu). The lowest vibration that adds 0.1 or more is at 120 cm⁻¹ (79% Fe and 17% Cu), and adds 0.80. The polar vibrations' mean frequency, weighted by what each adds and taken over inverse squares, is 250 cm⁻¹.", "Optical vibrations at Γ, without the longitudinal shift, run from 108 to 669 cm⁻¹, and number 39. The lowest one's kinetic energy is 81% Cu and 14% Fe, and the highest one's 99% O. With the field that a long polar wave brings, the highest frequency in any direction is 731 cm⁻¹, and that vibration's kinetic energy is 78% O and 20% Fe.", "For comparison, the crystal was relaxed again and calculated wholly in PBEsol, with a U of 7 eV on Cu and 3.5 eV on Fe. Its volume there is 0.7% larger. That gives a mean electronic permittivity of 7.59 and a static one of 17.6, with the lowest vibration at 105 cm⁻¹."]}, "run_times": {"this_calculation": ["Our DFT code, r²SCAN finite-difference Γ-point phonons with their ground state (14 atoms, 245 k-points, spin-polarised): 12 min on 16 vCPUs (Intel Xeon).", "Our DFT code, r²SCAN single point with Berry-phase polarisation, 16 runs (14 atoms, 7×7×7 k-mesh, spin-polarised): 49 s to 2.5 min each on 16 vCPUs, summing to 26 min.", "Our DFT code, HSE06 single point (14 atoms, 72 k-points, spin-polarised): 39 s on 16 vCPUs (AMD EPYC).", "Our DFT code, HSE06 DFPT permittivity and Born charges with their ground state (14 atoms, 72 k-points, spin-polarised): 6.4 h on 32 vCPUs (Intel Xeon).", "Our DFT code, PBEsol+U single point, 5 runs (14 atoms, spin-polarised): from 5 s (48 k-points, light settings) to 20 s (245 k-points) on 4 vCPUs, summing to 54 s.", "Our DFT code, PBEsol+U search for the lowest filling of the orbitals, 2 runs (14 atoms, 16 k-points, spin-polarised, light settings): 7 to 40 s each on 4 vCPUs (Intel Xeon).", "Our DFT code, PBEsol+U relaxation (14 atoms, 72 k-points, spin-polarised, 5 steps): 17 s on 4 vCPUs (Intel Xeon).", "Our DFT code, PBEsol+U single point with band energies (14 atoms, 245 k-points, bands at 94 k-points, spin-polarised): 15 s on 16 vCPUs (AMD EPYC).", "Our DFT code, PBEsol+U single point with band energies, 2 runs (14 atoms, 245 k-points, spin-polarised): 12 s (bands at 12 k-points) and 12 s (bands at 15 k-points) on 4 vCPUs (AMD EPYC).", "Our DFT code, PBEsol+U DFPT Γ-point phonons, permittivity and Born charges with their ground state (14 atoms, 5×5×5 k-mesh, 6×6×6 k-mesh for the field's response in a reduced basis, spin-polarised): 5.7 min on 16 vCPUs (AMD EPYC).", "Together these used 218 vCPU-hours."]}}